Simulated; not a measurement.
{"formula": "KZnVCl6", "space_group": "C2/c", "property": "Bader charges", "method": {"name": "r²SCAN+U+rVV10 (U = 1 eV on V), with Bader's analysis of the density", "program": "our DFT code", "known_error": "In our tests on over 100 crystals, our DFT code's and VASP's mean charges of an element differed by 0.01 e in the median, and by about 0.3 e at most, in perchlorates, where our DFT code's match a calculation with all the electrons."}, "notes": ["A Bader charge is not an oxidation state: in a salt it's usually smaller, and in an alloy it also counts how the atoms share the space.", "Our own script averages the atoms' charges, and gives any maximum of the density on a bond between two like atoms of a non-metal or metalloid to those atoms.", "The remaining notes are on the crystal's structure and ground state.", "In our tests on five chlorides and bromides, the gap in r²SCAN with a U was up to 1.5 eV too narrow.", "r²SCAN+U+rVV10 can choose the wrong magnetic order, or give one to a crystal that really has none.", "With a U, an order of the d orbitals can distort a crystal far more than it really does."], "values": {"mean_charges_e": {"K": 0.88, "Zn": 1.24, "V": 1.8, "Cl": -0.65}, "mean_basin_volumes_Å3": {"K": 21.6, "Zn": 10.2, "V": 9.3, "Cl": 30.8}}, "structure": {"cell": {"a": 6.306, "b": 10.852, "c": 13.528, "beta": 90.72}, "sites": [["K", "4a", 0, 0, 0], ["Zn", "4e", 0, 0.3319, 0.25], ["V", "4e", 0, 0.6678, 0.25], ["Cl", "8f", 0.1239, 0.4977, 0.8534], ["Cl", "8f", 0.1801, 0.1886, 0.8527], ["Cl", "8f", 0.1898, 0.1818, 0.3512]], "relaxed_in": "r²SCAN+U+rVV10 (U = 1 eV on V)", "starting_structure": "a calculated one from the Alexandria database"}, "ground_state": {"method": "r²SCAN+U+rVV10", "program": "our DFT code", "energy_above_hull_meV_per_atom": 17, "magnetic_order": "antiferromagnetic"}, "notes_on_the_results": {"notes": ["The basins leave out 2% of the cell, where the density is under 0.001 electrons per bohr³.", "The remaining notes are on the crystal's structure and ground state.", "The crystal's relaxation began in space group P-31c with 18 atoms in the primitive cell, and didn't keep that symmetry."]}, "run_times": {"this_property": ["Our DFT code, r²SCAN+U+rVV10 single point with Bader charges (36 atoms, 54 k-points, spin-polarised): 2.6 min on 16 vCPUs (Intel Xeon)."]}}